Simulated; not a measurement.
{"formula": "V2CrPd", "space_group": "P4/mmm", "property": "plasma frequency and Fermi velocity", "method": {"name": "r²SCAN", "program": "The DFT code and BoltzTraP2 26.3.1", "known_error": "In our tests on 28 metals, its plasma frequencies missed the measured ones by 13% in the median and were mostly too high, most of all in the magnets Fe and FeSn, at 1.7 and 2.6 times the measured."}, "notes": ["BoltzTraP2 interpolated the bands from 816 irreducible k-points. The sums over the Fermi surface are at 300 K, without spin–orbit coupling. The plasma frequency is Drude's, unscreened. All electrons are taken to have one mean free path λ, which isn't calculated. Correlations that make electrons heavier are left out.", "These are the figures of the magnetic order that is given, and can change much with that order.", "The remaining notes are on the crystal's structure and ground state.", "r²SCAN puts the magnetic metals Cr, Fe and Co too low in energy beside many of their compounds, so one that has been made can seem unstable, most of all where that element is among its competing phases.", "r²SCAN can give a metal moments that are too large, or that the real one lacks, and can choose the wrong order.", "r²SCAN's large moments on V made several metals' volumes over 5% too large in our tests."], "values": {"plasma_frequency_eV": 3.86, "rms_fermi_velocity_1e5_m_per_s": 2.93, "resistivity_times_mean_free_path_1e-16_ohm_m2": 12.1, "lowest_plasma_frequency_eV": 3.03, "highest_plasma_frequency_eV": 4.22, "resistivity_times_mean_free_path_along_best_axis_1e-16_ohm_m2": 10.9, "resistivity_times_mean_free_path_along_worst_axis_1e-16_ohm_m2": 15.8, "spin_polarisation_of_current_percent": -8}, "structure": {"cell": {"a": 3.009, "c": 6.059}, "sites": [["V", "2g", 0, 0, 0.229], ["Cr", "1c", 0.5, 0.5, 0], ["Pd", "1d", 0.5, 0.5, 0.5]], "relaxed_in": "r²SCAN", "starting_structure": "a calculated one from the Alexandria database"}, "ground_state": {"method": "r²SCAN", "program": "dft", "energy_above_hull_meV_per_atom": 76, "magnetic_order": "ferrimagnetic"}, "notes_on_the_results": {"notes": ["The plasma frequency is 4.22 eV in the ab plane and 3.03 along c, with a root mean square of 3.86.", "The resistivity times λ is 10.9 × 10⁻¹⁶ Ω m² in the ab plane and 15.8 along c, with a harmonic mean of 12.1.", "The mean plasma frequency is 2.62 eV for the majority spin and 2.84 eV for the minority spin, which add in squares. In these sums the two spins have 0.79 and 0.12 states per eV and atom, with root-mean-square velocities of 2.13 and 5.89 × 10⁵ m/s. With one relaxation time, the current's spin polarisation is 8%, in favour of the minority spin."]}, "run_times": {"this_property": ["r²SCAN single point with band energies, 5 runs (4 atoms, 3,888 k-points, spin-polarised): from 10 s (bands at 135 k-points) to 23 s (bands at 816 k-points) on 16 vCPUs, summing to 71 s.", "BoltzTraP2, band interpolation and Boltzmann transport, 3 runs (4 atoms, 10 bands): from 12 s (324 irreducible k-points) to 17 s (816 irreducible k-points) on 4 vCPUs (AMD EPYC), summing to 43 s.", "Together these used 22 vCPU-minutes."]}}